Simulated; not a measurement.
{"formula": "K3Y2BiS6", "space_group": "C2/m", "property": "effective masses", "method": {"name": "r²SCAN+rVV10 without spin–orbit coupling or phonons, as the bare bands' conductivity masses, averaged over each edge's carriers at 300 K", "program": "The DFT code and BoltzTraP2 26.3.1", "known_error": "Without spin–orbit coupling, masses in compounds of Tl, Pb, Bi, Po or At can be far off, and in our tests on two lead chalcogenides were about four times the measured ones or more."}, "notes": ["A carrier's mass is the harmonic mean over directions.", "The distance to the next band is the least at one k-point, among the states within 0.1 eV of the edge.", "Spin–orbit coupling on its heavy atoms can change the masses markedly.", "Coordinates of k are in the reciprocal axes of the conventional cell.", "The remaining notes are on the crystal's structure and ground state.", "Without spin–orbit coupling, the gap in r²SCAN+rVV10 of a compound of Pb, Bi or Po can be far wider than the real one, as it is in PbTe and Bi₂Te₃.", "With spin–orbit coupling a gap in r²SCAN+rVV10 is usually too narrow, so it needn't be nearer the real one than the gap without."], "values": {"electron_mass_mₑ": 0.77, "electron_masses_by_direction_mₑ": {"at 15° from the normal to the ab plane": 0.67, "along b": 0.8, "at 15° from a": 0.88}, "electron_density_of_states_mass_mₑ": 1.5, "effective_density_of_conduction_states_at_300_K_per_cm3": 4.4e+19, "conduction_bottom_at": "zone-boundary point k = (0, 1, 0)", "distance_to_the_next_conduction_band_eV": 0.33, "hole_mass_mₑ": 1.7, "hole_masses_by_direction_mₑ": {"along a": 1.1, "along b": 1.2, "normal to the ab plane": 26}, "hole_density_of_states_mass_mₑ": 7.3, "effective_density_of_valence_states_at_300_K_per_cm3": 4.9e+20, "valence_top_at": "near k = (0.23, 0.02, −0.08)", "distance_to_the_next_valence_band_eV": 0.28}, "structure": {"cell": {"a": 7.032, "b": 12.176, "c": 7.635, "beta": 107.88}, "sites": [["K", "2a", 0, 0, 0], ["K", "4g", 0, 0.336, 0], ["Y", "4h", 0, 0.1669, 0.5], ["Bi", "2d", 0, 0.5, 0.5], ["S", "4i", 0.2278, 0, 0.7065], ["S", "8j", 0.2397, 0.3295, 0.7073]], "relaxed_in": "r²SCAN+rVV10", "starting_structure": "a calculated one from the Alexandria database"}, "ground_state": {"method": "r²SCAN+rVV10", "program": "dft", "energy_above_hull_meV_per_atom": 0, "magnetic_order": "none"}, "run_times": {"this_property": ["r²SCAN+rVV10 single point with band energies, 6 runs (12 atoms, 32 k-points): from 5 s (bands at 55 k-points) to 19 s (bands at 320 k-points) on 16 vCPUs (AMD EPYC), summing to 65 s.", "r²SCAN+rVV10 single point with band energies (12 atoms, 32 k-points, bands at 1 k-point): 7 s on 4 vCPUs (AMD EPYC).", "BoltzTraP2, band interpolation and Boltzmann transport (12 atoms, 7 bands, 613 irreducible k-points): 23 s on 4 vCPUs (Intel Xeon).", "Together these used 19 vCPU-minutes."]}}